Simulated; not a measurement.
{"what": "The passage of one Sc atom through monolayer 1H-WSe₂ with one Se vacancy in the upper face.", "series": ["Metals through monolayer 1H-WSe₂ with one Se vacancy in the upper face (the metal changes)", "Sc through openings in monolayer 1H-WSe₂ (the opening changes)", "Sc through sheets with one chalcogen vacancy in the upper face (the sheet changes)"], "method": "Plane-wave PAW DFT in our DFT code, with a smooth cutoff about 450 eV, Gaussian smearing of 0.01 eV, a dipole correction and a search for lower electronic states at each minimum and top. Structures, and every value that names no other method, are from r²SCAN+rVV10 on Γ alone, at its own lattice constant. The values of HSE06+rVV10, rev-vdW-DF2, RPBE are single points at those structures, and not their own minima or saddles. HSE06's rVV10 has our DFT code's own fitted damping. RPBE has no dispersion. Each value under energies includes the change that r²SCAN+rVV10 gave on a Γ-centred 3×3 k-mesh. The periodic cell is neutral, with one guest, and the sheet free-standing, with no substrate, metal film or field. Energies are static, with no zero-point or thermal terms, and with collinear spin and no spin–orbit coupling.", "search": "The learned potential PET-MAD-S 1.6 proposed the structures: it dropped the atom on up to ten spots of each face (or of one, where they're alike) and put it at 16 random places in the sheet, all within 2.5 Å of the defect's middle, and relaxed 14 ways through, of which 2 had their minima relaxed in DFT. The minima and tops given here were then relaxed in r²SCAN+rVV10, with every atom free and the cell fixed, the tops by a climbing elastic band. The atom was also dropped into the widest channel in r²SCAN+rVV10 itself. The path is the lowest over all those hops, which may be joined through copies by symmetry. Hops that looked far lower than the highest weren't climbed. No path was tried on which the atom stays behind in place of one of the sheet's, so a lower route may exist.", "lab_check": "The barriers are unchecked, as we found no measured one for a metal's passage through a known opening. Against related measurements, mostly on supported sheets or bulk crystals, r²SCAN+rVV10 missed two of our marks. Taking a top under the free atom's energy plus 0.3 eV as passable, it gave 4 of 5 reported outcomes (3 of them inferred with DFT's help), but not the only one that was blocked, Au at bilayer silica. For K on graphene it gave a binding 46% (0.46 eV) stronger, and a height just over 7% lower, than those on graphite, against marks of 25% and 7%. It met our marks on 6 bond lengths in graphene's holes (1.2% off on average; 4 are EXAFS fits of N-doped carbon powders) and on adatoms' sites and magnetism (5 of 6 right, but not Co's site).", "known_errors": "The search can miss a lower path or minimum. A second one, with other random starts and twice the effort, moved 5 of 58 random cases' barriers by over 0.1 eV: one down by 0.4 eV (53%), and four up by 8 to 14%. Another learned potential led DFT to a barrier over 0.1 eV lower in 2 of 27 (by 4 to 5%), and to such a deeper minimum in 1 of 28 (by 7% of its binding). Cells about twice as large moved 10 barriers by 0.05 eV on average (1.5% of their mean, but 45% of the smallest), and their binding energies by up to 7%, though the cases that depend most on the k-mesh weren't among them. In 4 cases VASP, on the same structures, differed by up to 0.02 eV in the barrier (at most 8%) and up to 0.13 eV in the binding energy (29% of that one).", "definitions": "A minimum counts if the guest has pulled none of the sheet's atoms from its place and lies within 3.3 Å of the defect's axis, or else only where no other was found. A landing is the lowest such one that an atom dropped from that side relaxed into, which can lie within the sheet, or at which the proposed paths stopped at over 2.2 Å from the middle on that side, if the way from there has the same top. A barrier is the path's top over that landing, so it leaves out the energy to get away again afterwards. The binding energy is the free atom's and the empty sheet's, less that of the deepest minimum that counts, which needn't lie on the path. A height is over the sheet's middle plane, as that lies about the atom. The solid metal is hcp Sc.", "empty_sheet": {"cell": "W27Se53", "unstrained_lattice_constant_A": 3.299, "faces_are_alike": false, "widest_straight_channel_radius_to_the_nuclei_A": 1.81, "cell_moment_muB": {"r²SCAN+rVV10": 0.0, "HSE06+rVV10": 0.0, "rev-vdW-DF2": 0.0, "RPBE": 0.0}, "highest_filled_and_lowest_empty_level_from_the_upper_vacuum_eV": {"r²SCAN+rVV10": [-5.37, -4.03], "HSE06+rVV10": [-5.6, -3.85]}, "about": "This is the lowest form that was found from starts near the plain cut. One whose atoms have hopped to other sites could be lower.", "largest_move_as_the_opening_relaxed_A": 0.21}, "free_atom_moment_muB": {"r²SCAN+rVV10": 1.0, "HSE06+rVV10": 1.0, "rev-vdW-DF2": 1.0, "RPBE": 1.0}, "energies": {"barrier_from_above_eV": {"r²SCAN+rVV10": 4.34, "HSE06+rVV10": 4.25, "rev-vdW-DF2": 4.28, "RPBE": 4.46}, "barrier_from_below_eV": {"r²SCAN+rVV10": 1.52, "HSE06+rVV10": 1.33, "rev-vdW-DF2": 1.53, "RPBE": 1.76}, "binding_energy_eV": {"r²SCAN+rVV10": 4.89, "HSE06+rVV10": 4.77, "rev-vdW-DF2": 4.67, "RPBE": 3.97}, "top_over_the_free_atom_eV": {"r²SCAN+rVV10": -0.55, "HSE06+rVV10": -0.51, "rev-vdW-DF2": -0.38, "RPBE": 0.49}, "deepest_minimum_over_the_solid_metal_eV": {"r²SCAN+rVV10": -0.7}, "top_over_the_solid_metal_eV": {"r²SCAN+rVV10": 3.64}, "deepest_minimum_over_an_adatom_on_the_perfect_sheet_eV": {"r²SCAN+rVV10": -3.32, "HSE06+rVV10": -3.59, "rev-vdW-DF2": -3.18, "RPBE": -3.07}, "top_over_an_adatom_on_the_perfect_sheet_eV": {"r²SCAN+rVV10": 1.02, "HSE06+rVV10": 0.67, "rev-vdW-DF2": 1.11, "RPBE": 1.4}}, "agreement": {"barrier_from_above": "The 4 functionals span 0.21 eV (5% of r²SCAN+rVV10's value), and agree on the sign.", "binding_energy": "The 4 functionals span 0.92 eV (19% of r²SCAN+rVV10's value), and agree on the sign.", "top_over_the_free_atom": "The 4 functionals span 1.04 eV (189% of r²SCAN+rVV10's value), and differ in sign."}, "rates": {"about": "log₁₀ of the passages a second of an atom at the upper landing, by Arrhenius's law with an assumed, and not calculated, attempt frequency of 10¹³ per second. It leaves out getting away on the far side, and the atom's leaving by easier ways.", "at_100_C": {"r²SCAN+rVV10": -45.6, "HSE06+rVV10": -44.4, "rev-vdW-DF2": -44.8, "RPBE": -47.2, "spread_in_decades": 2.8}, "at_400_C": {"r²SCAN+rVV10": -19.5, "HSE06+rVV10": -18.8, "rev-vdW-DF2": -19.0, "RPBE": -20.4, "spread_in_decades": 1.6}}, "landing_from_above": {"height_A": 2.1, "nearest_neighbours_A": {"W": [2.74, 2.75, 2.93], "Se": [2.93, 2.95]}, "guest_hirshfeld_moment_muB": 0.32, "guest_bader_charge_e": 1.39, "largest_move_of_a_sheet_atom_A": 0.13, "cell_moment_muB": {"r²SCAN+rVV10": 1.0, "HSE06+rVV10": 1.0, "rev-vdW-DF2": 1.0, "RPBE": 1.0}, "highest_filled_and_lowest_empty_level_from_the_upper_vacuum_eV": {"r²SCAN+rVV10": [-4.61, -4.0], "HSE06+rVV10": [-4.89, -3.83]}}, "landing_from_below": {"height_A": -3.26, "nearest_neighbours_A": {"Se": [2.51, 2.51, 2.6], "W": [3.29]}, "guest_hirshfeld_moment_muB": 0.81, "guest_bader_charge_e": 1.36, "largest_move_of_a_sheet_atom_A": 0.19, "cell_moment_muB": {"r²SCAN+rVV10": 1.0, "HSE06+rVV10": 1.0, "rev-vdW-DF2": 1.0, "RPBE": 1.0}, "highest_filled_and_lowest_empty_level_from_the_upper_vacuum_eV": {"r²SCAN+rVV10": [-4.57, -4.06], "HSE06+rVV10": [-4.76, -4.01]}}, "top_of_the_path": {"height_A": -0.84, "nearest_neighbours_A": {"Se": [2.37, 2.55, 2.62, 2.68], "W": [2.59, 2.96, 3.0]}, "guest_hirshfeld_moment_muB": 0.19, "guest_bader_charge_e": 1.5, "sheet_bonds_opened": ["Se–W from 2.54 to 3.62 Å", "Se–W from 2.52 to 4.94 Å"], "sheet_bonds_made": ["Se–W from 4.02 to 2.60 Å", "Se–W from 4.07 to 2.69 Å"], "largest_move_of_a_sheet_atom_A": 1.53, "cell_moment_muB": {"r²SCAN+rVV10": 1.0, "HSE06+rVV10": 1.0, "rev-vdW-DF2": 1.0, "RPBE": 1.0}, "highest_filled_and_lowest_empty_level_from_the_upper_vacuum_eV": {"r²SCAN+rVV10": [-4.89, -4.32], "HSE06+rVV10": [-5.13, -4.2]}, "energy_of_bending_the_sheet_alone_eV": 6.1}, "path": {"about": "From above to below, in r²SCAN+rVV10, without the finer mesh. Energies count from the landing from above, and the images' include the smearing's entropy.", "steps": [{"minimum_eV": 0.0, "height_A": 2.1, "nearest_neighbours_A": {"W": [2.74, 2.75, 2.93], "Se": [2.93, 2.95]}}, {"hop": "climbed", "top_eV": 4.24, "images_height_A": [2.1, 2.1, 2.11, 2.05, 1.79, 1.41, 0.95, 0.51, 0.11], "images_eV": [0.0, 0.0, 0.57, 1.59, 2.7, 3.15, 3.97, 4.24, 4.18], "images_cell_moment_muB": [1.0, 1.0, 1.0, 1.0, 1.0, 1.0, 1.0, 1.0, 1.0]}, {"minimum_eV": 4.18, "height_A": 0.11, "nearest_neighbours_A": {"Se": [2.49, 2.5, 2.87, 2.96], "W": [2.51, 2.6, 2.94, 3.29]}}, {"hop": "climbed", "top_eV": 4.29, "images_height_A": [0.11, -0.02, -0.38, -0.84, -1.28], "images_eV": [4.18, 4.09, 4.11, 4.29, 3.58], "images_cell_moment_muB": [1.0, 1.0, 1.0, 1.0, 1.0], "its_dips_relaxed": [{"minimum_eV": 4.02, "height_A": -0.12, "nearest_neighbours_A": {"Se": [2.43, 2.46, 2.79, 2.85], "W": [2.49, 2.83, 2.93, 3.23]}}]}, {"minimum_eV": 3.58, "height_A": -1.28, "nearest_neighbours_A": {"Se": [2.36, 2.51, 2.58, 2.66], "W": [2.64, 2.93, 3.22, 3.37]}}, {"hop": "climbed", "top_eV": 3.74, "images_height_A": [-1.28, -1.6, -2.19, -2.57, -2.89, -3.26], "images_eV": [3.58, 3.74, 3.3, 3.0, 2.97, 2.82], "images_cell_moment_muB": [1.0, 1.0, 1.0, 1.0, 1.0, 1.0]}, {"minimum_eV": 2.82, "height_A": -3.26, "nearest_neighbours_A": {"Se": [2.51, 2.51, 2.6], "W": [3.29]}}], "crosses_this_far_from_the_axis_A": 2.3, "higher_paths_tops_eV": [4.71]}, "structures": {"about": "Cartesian positions in Å, from r²SCAN+rVV10, of the guest and of 24 of the sheet's atoms about its way.", "cell": [[14.846, 8.572, 0.0], [-14.846, 8.572, 0.0], [0.0, 0.0, 17.0]], "empty": ["W 3.27 -1.89 -0.04", "W 1.53 0.88 -0.10", "Se 3.18 0.00 1.62", "Se 3.28 0.02 -1.70", "W -1.53 0.88 -0.10", "Se 0.00 0.00 -1.87", "Se -1.59 2.75 1.62", "Se -1.66 2.83 -1.70", "W 0.00 3.77 -0.04", "Se 1.59 2.75 1.62", "Se 1.66 2.83 -1.70", "W -1.63 -4.74 0.00", "Se 0.00 -5.69 1.68", "Se 0.00 -5.72 -1.65", "W -3.27 -1.89 -0.04", "Se -1.59 -2.75 1.62", "Se -1.62 -2.85 -1.70", "W 1.63 -4.74 0.00", "W 0.00 -1.77 -0.10", "Se 1.59 -2.75 1.62", "Se 1.62 -2.85 -1.70", "Se -4.90 -2.83 1.66", "Se -3.18 0.00 1.62", "Se -3.28 0.02 -1.70"], "landing_from_above": ["Sc -0.25 -0.17 1.95", "W 3.28 -1.91 -0.05", "W 1.54 0.90 -0.09", "Se 3.17 -0.02 1.63", "Se 3.30 0.00 -1.70", "W -1.60 0.97 -0.16", "Se -0.01 -0.01 -1.85", "Se -1.59 2.78 1.62", "Se -1.66 2.92 -1.75", "W -0.01 3.80 -0.05", "Se 1.57 2.77 1.63", "Se 1.65 2.86 -1.71", "W -1.63 -4.74 0.00", "Se 0.01 -5.69 1.67", "Se 0.00 -5.72 -1.66", "W -3.28 -1.90 -0.04", "Se -1.58 -2.76 1.63", "Se -1.68 -2.88 -1.73", "W 1.64 -4.74 -0.01", "W 0.04 -1.88 -0.16", "Se 1.61 -2.77 1.62", "Se 1.70 -2.89 -1.75", "Se -4.91 -2.84 1.67", "Se -3.18 0.01 1.63", "Se -3.33 -0.01 -1.72"], "landing_from_below": ["Sc 0.00 -2.05 -3.36", "W 3.35 -1.85 -0.06", "W 1.65 0.78 -0.16", "Se 3.22 -0.01 1.64", "Se 3.38 0.02 -1.76", "W -1.65 0.78 -0.16", "Se 0.00 0.15 -1.98", "Se -1.61 2.67 1.57", "Se -1.68 2.84 -1.69", "W 0.00 3.75 -0.03", "Se 1.61 2.68 1.57", "Se 1.68 2.84 -1.69", "W -1.63 -4.75 0.00", "Se 0.00 -5.67 1.69", "Se 0.00 -5.73 -1.65", "W -3.35 -1.85 -0.06", "Se -1.58 -2.68 1.56", "Se -1.70 -2.87 -1.70", "W 1.63 -4.75 0.00", "W 0.01 -1.58 -0.10", "Se 1.59 -2.68 1.56", "Se 1.70 -2.87 -1.70", "Se -4.92 -2.83 1.67", "Se -3.22 -0.01 1.63", "Se -3.38 0.02 -1.77"], "top_of_the_path": ["Sc -0.59 -2.33 -1.08", "W 3.64 -2.11 0.12", "W 1.59 1.40 -0.09", "Se 3.06 0.02 1.71", "Se 3.24 -0.04 -1.53", "W -1.59 0.98 -0.18", "Se 0.08 0.16 -1.83", "Se -1.59 2.76 1.60", "Se -1.67 2.93 -1.74", "W -0.01 3.88 -0.04", "Se 1.57 3.00 1.75", "Se 1.67 3.12 -1.82", "W -1.78 -4.89 -0.21", "Se -0.11 -5.67 1.57", "Se 0.01 -5.76 -1.75", "W -3.46 -1.92 -0.28", "Se -1.61 -2.81 1.21", "Se -2.35 -3.24 -2.37", "W 1.66 -4.83 -0.01", "W 1.34 -1.05 0.08", "Se 1.73 -2.92 1.72", "Se 1.90 -2.91 -1.66", "Se -4.92 -2.85 1.58", "Se -3.17 -0.08 1.48", "Se -3.34 0.07 -1.82"]}, "run_times": ["relaxation with r²SCAN+rVV10 in our DFT code (3 atoms): 8 s on 8 vCPUs (AMD EPYC).", "starting structures, relaxed by the learned potential PET-MAD-S 1.6 (80 atoms): 46 s on 4 vCPUs (AMD EPYC).", "r²SCAN+rVV10 relaxations in our DFT code, with searches for lower electronic states, 24 runs (80 to 81 atoms): 137 to 1,361 s each on 16 vCPUs (AMD EPYC, Intel Xeon).", "a search for resting places and paths, by the learned potential PET-MAD-S 1.6 (81 atoms): 1,453 s on 8 vCPUs (AMD EPYC).", "r²SCAN+rVV10 climbing elastic band in our DFT code, with a search for lower electronic states at its top, 4 runs (81 atoms): 1,144 to 3,608 s each on 16 vCPUs (AMD EPYC, Intel Xeon).", "single points in our DFT code, with searches for lower electronic states, by r²SCAN+rVV10, rev-vdW-DF2, RPBE, 5 runs (1 to 81 atoms): 42 to 1,107 s each on 16 vCPUs (AMD EPYC, Intel Xeon).", "HSE06+rVV10 single point in our DFT code, started from r²SCAN+rVV10's, with searches for lower electronic states, 4 runs (80 to 81 atoms): 39 to 84 s each on one H100.", "single points in our DFT code, with searches for lower electronic states, by r²SCAN+rVV10 (80 atoms): 358 s on 16 vCPUs (AMD EPYC).", "HSE06+rVV10 single point in our DFT code, started from r²SCAN+rVV10's, with searches for lower electronic states (1 atoms): 17 s on one H200.", "r²SCAN+rVV10 relaxation of the solid metal in our DFT code (2 atoms): 19 s on 8 vCPUs (AMD EPYC)."]}